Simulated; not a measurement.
{"formula": "InCr2F6", "space_group": "C2", "property": "electric field gradients and quadrupole couplings", "method": {"name": "r²SCAN+U (U = 1 eV on Cr)", "program": "dft", "known_error": "In our tests on 74 crystals, none a known magnet or with a U, 83 quadrupole couplings lay typically 10% from the measured ones, but small ones can be far off, and in four salts with nearly degenerate d orbitals Fe's Mössbauer splittings were mostly 1.6 to 3 times too large."}, "notes": ["The gradients are for atoms at rest. Vzz is the tensor's principal value of largest size. A coupling is the size of eQVzz/h, for the isotope's tabulated quadrupole moment Q (Stone, IAEA, INDC(NDS)-0833, 2021). A site's number counts its element's sites in the structure's order.", "Spin–orbit coupling is left out, which can move the gradients at and beside In. In our tests it moved some heavy elements' by next to nothing, and Bi's in Bi₂Se₃ by over half.", "The gradients are those of the magnetic state, whose order, uneven filling of the orbitals or slight distortion can give a site a gradient or an asymmetry that the structure's symmetry forbids. Where it makes a site's atoms differ, the largest is given. An NQR line leaves out the hyperfine field of that order, which would split it.", "The remaining notes are on the crystal's structure and ground state.", "In our tests on five chlorides and bromides, the gap in r²SCAN with a U was up to 1.5 eV too narrow. We have tested no fluoride, whose gap may be several eV too narrow.", "r²SCAN+U can choose the wrong magnetic order, or give one to a crystal that really has none."], "caution": "Some of these results are doubtful; see the notes after them.", "structure": {"cell": {"a": 5.642, "b": 9.044, "c": 5.865, "beta": 91.29}, "sites": [["In", "2a", 0, 0, 0], ["Cr", "2b", 0, 0.3257, 0.5], ["Cr", "2b", 0, 0.662, 0.5], ["F", "4c", 0.1227, 0.49, 0.6835], ["F", "4c", 0.1374, 0.1841, 0.6997], ["F", "4c", 0.2029, 0.815, 0.6568]], "relaxed_in": "r²SCAN+U (U = 1 eV on Cr)", "starting_structure": "a calculated one from the Alexandria database"}, "values": {"sites": {"In": {"Vzz_1e21_V_per_m2": 3.17, "asymmetry": 0.71, "Vzz_axis": "at 80° to its shortest bond (to F)", "isotope": "115In", "quadrupole_coupling_size_MHz": 59.2, "highest_NQR_line_MHz": 9.46}, "Cr1": {"Vzz_1e21_V_per_m2": 1.07, "asymmetry": 0.33, "isotope": "53Cr", "quadrupole_coupling_size_MHz": 3.87, "highest_NQR_line_MHz": 1.97}, "Cr2": {"Vzz_1e21_V_per_m2": -6.27, "asymmetry": 0.39, "isotope": "53Cr", "quadrupole_coupling_size_MHz": 22.8, "highest_NQR_line_MHz": 11.7}, "F1": {"Vzz_1e21_V_per_m2": -6.69, "asymmetry": 0.78}, "F2": {"Vzz_1e21_V_per_m2": 8.13, "asymmetry": 0.52}, "F3": {"Vzz_1e21_V_per_m2": 7.59, "asymmetry": 0.92}}}, "ground_state": {"method": "r²SCAN+U", "program": "dft", "energy_above_hull_meV_per_atom": 87, "magnetic_order": "antiferromagnetic", "kind_of_order_is_decided_in_this_method": false}, "notes_on_the_results": {"notes": ["By Löwdin's projections, In's p orbital along the axis of Vzz holds 0.13 electrons, and the two across it 0.18 each on average. These counts move charge from anions to cations, so they compare only between sites with like neighbours, and to about 0.03 electron. In our tests an imbalance of under 0.2 electron followed the gradient poorly.", "Where the asymmetry is near 1, Vzz's sign and axis say little.", "The remaining notes are on the crystal's structure and ground state.", "The magnetic order is undecided, since the lowest states are too close to rank with confidence.", "The gap depends on the order: in r²SCAN+U and on the same k-points, another state, with a net moment of 7.0 μB per formula unit, has a gap that is 0.12 eV narrower.", "The electrons with a U may settle in several states, and this is the lowest that a search found in this cell."]}, "run_times": {"this_property": ["r²SCAN+U single point with electric field gradients (18 atoms, 144 k-points, spin-polarised): 52 s on 16 vCPUs (AMD EPYC).", "r²SCAN+U single point (18 atoms, 144 k-points, spin-polarised): 55 s on 16 vCPUs (AMD EPYC).", "Together these used 29 vCPU-minutes."]}}